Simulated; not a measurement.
{"formula": "SrCa2Ag2Sn2", "space_group": "R-3m", "property": "relaxed structure and formation energy", "method": {"name": "r²SCAN", "program": "dft", "known_error": "On alloys and other crystals with few anions or none in our tests, it missed measured formation enthalpies by 0.05 eV per atom and volumes by 1.5% on average. Its competing phases and elements may have used any of our builds. Put on one zero, their energies agreed within 0.13 meV per atom in nine of ten, but about one magnetic run in fifty ended in another state."}, "notes": ["A learned potential took the relaxation's first steps, and DFT finished it. No distortion of lower symmetry was looked for, except any that an order of spins or orbitals brings, so the crystal may be unstable against one.", "The values with spin–orbit coupling rest on a further run, with no atom moved. All the others leave it out.", "The hull is built from a list of measured and predicted phases of these elements, in the same method. Most of those were relaxed by a learned potential and then loosely by DFT, which in a few left the potential's cell as it was.", "In our tests the cohesive energies of 22 transition metals missed by 0.4 eV per atom on average, and a compound carries its elements' errors in proportion.", "The states at the Fermi level are averaged over about 0.1 eV.", "The formation energy is relative to fcc Sr (ferromagnetic in r²SCAN, unlike the real metal; the moments lower that metal by about 8 meV per Sr atom), fcc Ca, fcc Ag and grey Sn.", "Our list of phases has no other structure of this formula, so none was compared.", "r²SCAN puts grey tin, the reference for Sn, about 0.1 eV per atom too far below white tin, the metal (against the real difference in Mehl et al., arXiv:2010.07168). So a metal's formation energy can be about 0.1 eV too high for each Sn atom, as our fit to measured intermetallics also finds, with a wide scatter. That changes its energy above the hull only where elemental Sn is a competing phase."], "values": {"formation_energy_eV_per_atom": -0.568, "energy_above_hull_meV_per_atom": 30, "cohesive_energy_eV_per_atom": 3.17, "band_gap_eV": 0.0, "states_at_fermi_level_per_eV_per_atom": 0.13, "unenhanced_sommerfeld_coefficient_mJ_per_K2_per_mol_of_atoms": 0.31, "density_g_per_cm3": 5.15, "volume_Å3_per_atom": 28.58, "magnetic_order": "none", "formation_energy_with_spin_orbit_eV_per_atom": -0.569, "band_gap_with_spin_orbit_eV": 0.0, "states_at_fermi_level_with_spin_orbit_per_eV_per_atom": 0.14, "dimensions_of_bonding": 3, "is_polar": false, "nearest_neighbours_Å": {"Ag–Sn": 2.85, "Ca–Sn": 3.15, "Sr–Ag": 3.58}, "neighbours": {"Sr": "6 Ag at 3.58 Å, 6 Sn at 3.67 Å and 2 Ca at 3.67 Å", "Ca": "4 Sn (3 at 3.15 and 1 at 3.54 Å), 3 Ag at 3.21 Å, 3 Ca at 3.59 Å and 1 Sr at 3.67 Å", "Ag": "3 Sn at 2.85 Å, 3 Ca at 3.21 Å and 3 Sr at 3.58 Å", "Sn": "3 Ag at 2.85 Å, 4 Ca (3 at 3.15 and 1 at 3.54 Å) and 3 Sr at 3.67 Å"}, "lowest_mixture_of_other_formulas": [{"formula": "CaAgSn", "space_group": "P-6m2", "share_of_atoms": 0.429, "formation_energy_eV_per_atom": -0.564, "structure_is_by_analogy": true}, {"formula": "SrCaSn", "space_group": "Pnma", "share_of_atoms": 0.333, "formation_energy_eV_per_atom": -0.808, "structure_is_from": "the Materials Project"}, {"formula": "Ca2Ag7", "space_group": "Cmcm", "share_of_atoms": 0.143, "formation_energy_eV_per_atom": -0.218, "structure_is_from": "the Materials Project"}, {"formula": "SrAgSn", "space_group": "Imm2", "share_of_atoms": 0.095, "formation_energy_eV_per_atom": -0.578, "structure_is_by_analogy": true}], "energy_above_that_mixture_meV_per_atom": 30}, "structure": {"cell": {"a": 4.923, "c": 28.589}, "sites": [["Sr", "3a", 0, 0, 0], ["Ca", "6c", 0, 0, 0.1284], ["Ag", "6c", 0, 0, 0.4092], ["Sn", "6c", 0, 0, 0.2521]], "relaxed_in": "r²SCAN", "before_relaxation": {"source": "a calculated one from the Alexandria database", "space_group": "R-3m", "cell": {"a": 4.951, "c": 28.59}, "sites": [["Sr", "3a", 0, 0, 0], ["Ca", "6c", 0, 0, 0.1288], ["Ag", "6c", 0, 0, 0.4087], ["Sn", "6c", 0, 0, 0.2527]]}}, "notes_on_the_results": {"notes": ["No moments survive from a start with parallel spins.", "It has no gap, as the valence and conduction bands overlap, by at least 0.24 eV.", "With spin–orbit coupling it has no gap, as the valence and conduction bands overlap by at least 0.33 eV. Without it there is none, as they overlap by at least 0.24 eV. The two overlaps come from different k-points, so a change in them needn't all be the coupling's."]}, "run_times": {"relaxation_and_ground_state": ["The learned potential PET-MAD, first guess at the structure, which DFT may not use (7 atoms): 9 s on 4 vCPUs (AMD EPYC).", "r²SCAN single point, 4 runs (7 atoms): from 8 s (196 k-points, light settings) to 14 s (500 k-points) on 4 vCPUs (AMD EPYC), summing to 44 s.", "r²SCAN relaxation (7 atoms, 242 k-points, 5 steps): 7 s on 16 vCPUs (AMD EPYC).", "r²SCAN single point with band energies, 2 runs (7 atoms, 256 k-points): 8 s (bands at 150 k-points) and 11 s (bands at 439 k-points) on 16 vCPUs (AMD EPYC).", "r²SCAN single point with band energies (7 atoms, 256 k-points, bands at 9 k-points): 11 s on 4 vCPUs (AMD EPYC).", "r²SCAN single point with density of states (7 atoms, 100 k-points, 800-point k-mesh for the density of states): 15 s on 4 vCPUs (AMD EPYC).", "r²SCAN+SOC single point with density of states (7 atoms, 100 k-points, 800-point k-mesh for the density of states): 17 s on 16 vCPUs (AMD EPYC).", "r²SCAN+SOC single point with band energies (7 atoms, 100 k-points, bands at 10 k-points): 8 s on 16 vCPUs (AMD EPYC).", "Together these used 19 vCPU-minutes."]}}